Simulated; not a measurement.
{"formula": "BaGaN", "space_group": "Pmma", "property": "one free layer's structure and bands, and the energy to peel it off the crystal", "method": {"name": "r²SCAN+rVV10", "program": "dft", "known_error": "In our tests its exfoliation energies lay within the wide scatter of measurements for three crystals and 35% under the one measurement for a fourth, and of gapless layers only graphene has been compared, whose work function it put 0.3 eV too low."}, "notes": ["The layer's values leave out spin–orbit coupling.", "The layer was relaxed with about 14 Å of vacuum between its images, keeping its symmetry, and wasn't tested for distortions or unstable vibrations. Its cell is converged to about 0.3% by its stress, with any steps made between relaxations in fixed cells.", "The space group and the ground state are the bulk crystal's, as are the sizes of the errors in the later notes, though their warnings about the method hold for the layer too."], "caution": "Some of these results are doubtful; see the notes after them.", "values": {"exfoliation_energy_meV_per_Å2": 60.6, "exfoliation_energy_meV_per_atom": 227, "layer_band_gap_eV": 0.0, "layer_work_function_eV": 2.66, "layer_magnetic_order": "none", "layer_thickness_between_outermost_nuclei_Å": 2.89, "layer_strain_when_freed_percent": {"least": -1.4, "greatest": 0.0}, "layer_spacing_in_the_crystal_Å": 6.04, "shortest_contact_between_layers_Å": 3.84}, "structure": {"free_layer": {"layer_group_in_its_standard_setting": "pmma", "cell": {"a": 3.754, "b": 5.91, "gamma": 90.0}, "columns": ["element", "x", "y", "height_Å"], "atoms": [["Ba", 0.0, 0.25, -1.446], ["Ba", 0.0, 0.75, 1.446], ["Ga", 0.5, 0.75, -1.239], ["Ga", 0.5, 0.25, 1.239], ["N", 0.5, 0.0, 0.0], ["N", 0.5, 0.5, 0.0]], "relaxed_in": "r²SCAN+rVV10"}, "bulk_crystal": {"cell": {"a": 5.991, "b": 3.754, "c": 6.038}, "sites": [["Ba", "2e", 0.25, 0, 0.2472], ["Ga", "2f", 0.25, 0.5, 0.8024], ["N", "2b", 0, 0.5, 0]], "relaxed_in": "r²SCAN+rVV10", "starting_structure": "a calculated one from the Alexandria database"}}, "ground_state": {"method": "r²SCAN+rVV10", "program": "dft", "energy_above_hull_meV_per_atom": 38, "magnetic_order": "none"}, "notes_on_the_results": {"notes": ["The layer's bands touch or nearly do, so in this method any gap is under 0.05 eV.", "The shortest contact between the crystal's layers is Ba–Ga, which may be partly a chemical bond, unlike those in the van der Waals crystals of our tests.", "The remaining notes are on the crystal's structure and ground state.", "The ground state's bands, in r²SCAN+rVV10, touch or overlap only slightly, and that functional can close a real gap."]}, "run_times": {"this_property": ["r²SCAN+rVV10 single point, 3 runs (6 atoms, 1,650 k-points): 15 to 21 s each on 16 vCPUs (AMD EPYC), summing to 55 s.", "r²SCAN+rVV10 single point, 2 runs (6 atoms, cell with vacuum): 12 s (48 k-points) and 29 s (150 k-points) on 4 vCPUs (AMD EPYC).", "r²SCAN+rVV10 relaxation in a fixed cell, 4 runs (6 atoms, 150 k-points, cell with vacuum): from 8 s (5 steps) to 13 s (4 steps) on 16 vCPUs (AMD EPYC), summing to 41 s.", "r²SCAN+rVV10 single point with band energies, 2 runs (6 atoms, 48 k-points, cell with vacuum): 9 s (bands at 85 k-points) and 17 s (bands at 392 k-points) on 16 vCPUs (AMD EPYC).", "r²SCAN+rVV10 single point with band energies (6 atoms, 48 k-points, bands at 20 k-points, cell with vacuum): 16 s on 4 vCPUs (AMD EPYC).", "Together these used 36 vCPU-minutes."]}}